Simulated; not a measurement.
{"formula": "Na3La3PaS8", "space_group": "R-3m", "property": "Bader charges", "method": {"name": "r²SCAN+rVV10, with Bader's analysis of the density", "program": "our DFT code", "known_error": "In our tests on over 100 crystals, our DFT code's and VASP's mean charges of an element differed by 0.01 e in the median, and by about 0.3 e at most, in perchlorates, where our DFT code's match a calculation with all the electrons."}, "notes": ["Sites are numbered by element in the order of the structure's list, and are given only where an element's atoms differ by 0.05 e or more.", "A Bader charge is not an oxidation state: in a salt it's usually smaller, and in an alloy it also counts how the atoms share the space.", "Our own script averages the atoms' charges, and gives any maximum of the density on a bond between two like atoms of a non-metal or metalloid to those atoms.", "The values leave out spin–orbit coupling.", "The remaining notes are on the crystal's structure and ground state.", "Few compounds of Pa have been made, so a missing competing phase is likelier than usual.", "A partly filled 5f shell has several states in r²SCAN, and a calculation can end in one that is up to 0.1 eV per atom above the lowest, with another gap and another ranking of the magnetic orders.", "r²SCAN puts the filled 5f levels of protactinium too high and the empty ones too low, so the real gap may be much wider than r²SCAN's.", "With spin–orbit coupling a gap in r²SCAN+rVV10 is usually too narrow, so it needn't be nearer the real one than the gap without.", "r²SCAN+rVV10 can choose the wrong magnetic order, or give one to a crystal that really has none."], "caution": "The crystal's structure or ground state is in some doubt; see the notes after the results.", "structure": {"cell": {"a": 8.401, "c": 19.48}, "sites": [["Na", "9d", 0.5, 0, 0.5], ["La", "9e", 0.5, 0, 0], ["Pa", "3a", 0, 0, 0], ["S", "6c", 0, 0, 0.2538], ["S", "18h", 0.1582, 0.8418, 0.0765]], "relaxed_in": "r²SCAN+rVV10", "starting_structure": "a calculated one from the Alexandria database"}, "values": {"mean_charges_e": {"Na": 0.87, "La": 1.92, "Pa": 2.23, "S": -1.32}, "charges_of_unlike_sites_e": {"S1": -1.38, "S2": -1.3}, "mean_basin_volumes_Å3": {"Na": 9.6, "La": 21.4, "Pa": 20.1, "S": 35.1}}, "ground_state": {"method": "r²SCAN+rVV10", "program": "our DFT code", "energy_above_hull_meV_per_atom": 50, "magnetic_order": "ferromagnetic", "kind_of_order_is_decided_in_this_method": false}, "notes_on_the_results": {"notes": ["The remaining notes are on the crystal's structure and ground state.", "The ground state's moments on protactinium are the spins alone, without the orbital moments that spin–orbit coupling brings. The real moments on protactinium, and their order, may be quite different, or they may vanish.", "The magnetic order is undecided, since the lowest states are too close to rank with confidence. The spins lie 8.1 Å or more apart and hardly couple, so they would be paramagnetic at all but the lowest temperatures.", "The gap depends on the order: in r²SCAN+rVV10 and on the same k-points, another state, with opposed spins and no net moment, has a gap that is 0.06 eV wider."]}, "run_times": {"this_property": ["Our DFT code, r²SCAN+rVV10 single point with Bader charges (15 atoms, 128 k-points, spin-polarised): 35 s on 16 vCPUs (AMD EPYC)."]}}